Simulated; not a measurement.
{"formula": "Mn4Pd5In", "space_group": "Pmmm", "property": "plasma frequency and Fermi velocity", "method": {"name": "r²SCAN", "program": "The DFT code and BoltzTraP2 26.3.1", "known_error": "In our tests on 28 metals, its plasma frequencies missed the measured ones by 13% in the median and were mostly too high, most of all in the magnets Fe and FeSn, at 1.7 and 2.6 times the measured."}, "notes": ["BoltzTraP2 interpolated the bands from 855 irreducible k-points. The sums over the Fermi surface are at 300 K, without spin–orbit coupling. The plasma frequency is Drude's, unscreened. All electrons are taken to have one mean free path λ, which isn't calculated. Correlations that make electrons heavier are left out.", "These are the figures of the magnetic order that is given, and can change much with that order.", "The remaining notes are on the crystal's structure and ground state.", "r²SCAN can give a metal moments that are too large, or that the real one lacks, and can choose the wrong order.", "r²SCAN's large moments on Mn made several metals' volumes over 5% too large in our tests."], "values": {"plasma_frequency_eV": 2.48, "rms_fermi_velocity_1e5_m_per_s": 4.01, "resistivity_times_mean_free_path_1e-16_ohm_m2": 39.0, "lowest_plasma_frequency_eV": 1.87, "highest_plasma_frequency_eV": 3.31, "resistivity_times_mean_free_path_along_best_axis_1e-16_ohm_m2": 27.5, "resistivity_times_mean_free_path_along_worst_axis_1e-16_ohm_m2": 62.8}, "structure": {"cell": {"a": 2.904, "b": 3.605, "c": 14.612}, "sites": [["Mn", "2q", 0, 0, 0.0975], ["Mn", "2q", 0, 0, 0.2914], ["Pd", "1f", 0.5, 0.5, 0], ["Pd", "2t", 0.5, 0.5, 0.1943], ["Pd", "2t", 0.5, 0.5, 0.3899], ["In", "1c", 0, 0, 0.5]], "relaxed_in": "r²SCAN", "starting_structure": "a calculated one from the Alexandria database"}, "ground_state": {"method": "r²SCAN", "program": "dft", "energy_above_hull_meV_per_atom": 16, "magnetic_order": "antiferromagnetic"}, "notes_on_the_results": {"notes": ["The plasma frequency is 3.31 eV along b, 2.00 along c and 1.87 along a, with a root mean square of 2.48. On their own k-mesh, these sums have 0.22 states per eV and atom at the Fermi level.", "The resistivity times λ is 27.5 × 10⁻¹⁶ Ω m² along b, 40.5 along c and 62.8 along a, with a harmonic mean of 39.0.", "The remaining notes are on the crystal's structure and ground state.", "The crystal's relaxation began in space group P4/mmm with 10 atoms in the primitive cell, and didn't keep that symmetry."]}, "run_times": {"this_property": ["r²SCAN single point with band energies, 14 runs (20 atoms, 280 k-points, spin-polarised): from 43 s (bands at 140 k-points) to 3.8 min (bands at 160 k-points) on 16 vCPUs, summing to 31 min.", "BoltzTraP2, band interpolation and Boltzmann transport, 4 runs (20 atoms, 14 bands): from 5 s (330 irreducible k-points) to 11 s (855 irreducible k-points) on 4 vCPUs, summing to 29 s.", "Together these used 8.2 vCPU-hours."]}}